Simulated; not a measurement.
{"formula": "MoTe2", "space_group": "P-6m2", "property": "lattice thermal conductivity", "of": {"temperature_K": 300}, "method": {"name": "harmonic phonons by finite displacements in r²SCAN+rVV10", "program": "Our DFT code for the forces and phonopy 4.13 for the interpolation, with our own scripts for the force constants and sums", "known_error": "In our tests of r²SCAN, 11 of 136 crystals with a measured structure had an imaginary mode, and in 7 crystals whose lowest mode was at 20i to 73i cm⁻¹, VASP's lay within 9 cm⁻¹ of it."}, "notes": ["The values leave out spin–orbit coupling.", "The remaining notes are on the crystal's structure and ground state.", "Without spin–orbit coupling, a narrow gap in r²SCAN+rVV10 of a compound of Sb, Te, Hg or Tl can be too wide as well as too narrow."], "caution": "Some of these results are doubtful; see the notes after them.", "structure": {"cell": {"a": 3.54, "c": 22.015}, "sites": [["Mo", "1a", 0, 0, 0], ["Mo", "2h", "1/3", "2/3", 0.3222], ["Te", "2g", 0, 0, 0.2406], ["Te", "2g", 0, 0, 0.4037], ["Te", "2h", "1/3", "2/3", 0.0815]], "relaxed_in": "r²SCAN+rVV10", "starting_structure": "a calculated one from the Alexandria database"}, "values": {"conductivity_W_per_m_K": null}, "ground_state": {"method": "r²SCAN+rVV10", "program": "our DFT code", "energy_above_hull_meV_per_atom": 11, "magnetic_order": "none"}, "notes_on_the_results": {"notes": ["No conductivity was calculated, since the Boltzmann equation needs every phonon to be real.", "There are imaginary modes at 1 of the 4 wavevectors that were calculated. The lowest calculated mode is 8i cm⁻¹ at A. It has 73% of its kinetic energy on Te and 27% on Mo, and moves the atoms mostly perpendicular to c. So the crystal would probably distort at 0 K, unless zero-point motion prevents it. Heat can make such a structure stable, which harmonic phonons can't show.", "The remaining notes are on the crystal's structure and ground state.", "The crystal lies 11 meV per atom above another structure of this formula, a measured one (COD 9009147) in space group P6_3/mmc."]}, "run_times": {"this_property": ["Our DFT code, r²SCAN+rVV10 single point (9 atoms, 288 k-points): 20 s on 4 vCPUs (AMD EPYC).", "Our DFT code, r²SCAN+rVV10 single point, 33 runs: from 16 s (9 atoms, 288 k-points) to 63 s (18 atoms, 144 k-points) on 16 vCPUs, summing to 20 min.", "Our DFT code, r²SCAN DFPT permittivity and Born charges with their ground state (9 atoms, 162 k-points, 162-point k-mesh for the density and further k-points of its own for the field's response): 23 s on 16 vCPUs (AMD EPYC).", "phonopy, phonon spectrum and thermal properties from given force constants (9 atoms): 2 s on 4 vCPUs (AMD EPYC).", "phonopy, phonon density of states from given force constants (9 atoms): 2 s on 4 vCPUs (AMD EPYC).", "Together these used 5.5 vCPU-hours."]}}